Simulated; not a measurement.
{"step": "CCNH* → CCN* + H*", "face": "Pt(111)", "about": "Part of a network of reactions for the thermal atomic layer deposition of Pt on itself. The slab was cut from the crystal at rev-vdW-DF2's lattice (a = 3.954 Å), and is 6.8 Å thick, with its lowest 50% of atoms held. In rev-vdW-DF2's tests of this slab with Cl, CO and an adatom, a finer k-mesh than the energies' moved an energy of adsorption by up to 0.02 eV (1.5%), a wider cell (where the site was the same) by 0.03 eV (1.7%), and more held layers by 0.04 eV (2.7%), where the percentages are of those energies' mean size.", "method": "Plane-wave PAW DFT in our DFT code. rev-vdW-DF2 made the structures and vibrations, from starts that learned potentials proposed, and r²SCAN+rVV10, optB88-vdW and RPBE are single points on those structures. optB88-vdW is close kin to rev-vdW-DF2, so their agreement shows little, and RPBE has no dispersion, so it binds large fragments too weakly. A star marks what is adsorbed. Each fragment is alone in its cell on a clean face, where a film that grows is crowded and rough. Energies are electronic, with no zero-point energy unless they say so. The slab is Pt76, with its lowest 38 atoms held, in a cell of 1.29 nm² by 25 Å, with a dipole correction. Its k-mesh is 2×2 shifted for structures and 3×3 shifted for energies, which are extrapolated from a Gaussian smearing of 0.2 eV. Each energy had a search for lower electronic states. rev-vdW-DF2's also tested for a magnet, and the other methods have spin only where it found one. Wavenumbers are with the slab held still, so by the reduced mass the stretch of a bond to one of its atoms is too low, by up to about half where that atom is much the lighter. Reactants and products are each at their lowest found, and apart, from runs that aren't among those timed here. Atoms count as bonded within 1.22 times the sum of their covalent radii plus 0.1 Å, and hollows of different stacking aren't told apart.", "search": "The learned potential PET-MAD began 18 scans and 40 guesses with the bonds half made, and refined the lowest, which it also tried at 24 other places. Another learned potential climbed from 32 copies of the lowest tops. DFT tried 3 of the lowest paths, and a lower one may exist. Moves between sites and conformers are taken to be faster than the step. One calculator jumped between all these structures, which is the likely cause of any warning on its trajectory's energy.", "known_errors": ["Against 15 barriers of small molecules on Ru, Rh, Ir and NiAl, derived from measurements (three are those of functionals that match molecular beams, one of them RPBE), the mean absolute error was 0.41 eV (46% of the mean size) in rev-vdW-DF2, 0.50 (55%) in r²SCAN+rVV10, 0.35 (39%) in optB88-vdW and 0.16 (18%) in RPBE. On average rev-vdW-DF2 put the 7 from the gas 0.56 eV (77%) too low, the 5 splittings on the surface 0.29 eV (31%) too low and the 3 recombinations 0.28 eV (22%) too high. In rev-vdW-DF2, 29 differences between them of over 0.2 eV (0.87 on average) were 58% off, and 86% had the right sign. So rev-vdW-DF2 missed our pass mark (0.2 eV and 25%, with differences under 50% off and 85% right in sign). RPBE met it. Trends between faces are barely tested. No measured case had a halogen, a precursor or a large ligand, or was on Mo or a silicide.", "A random 162 steps were searched again on PET-MAD alone, about three times as hard and from another seed. In rev-vdW-DF2 its top was over 0.1 eV lower (about 14% of a typical barrier) in 24, and that much higher in 11. Only 10 of the lower ones were converged saddles that lead to the products, and those were at most 0.5 eV lower.", "As a test of the program alone, VASP made r²SCAN+rVV10 single points on the same structures for 1099 steps of smaller fragments without spin. Its barriers differed from our DFT code's by a mean 0.004 eV (0.6% of their mean size), and by at most 0.03."], "outcome": "The top is a saddle that was converged on DFT's forces, with a negative curvature along its mode. DFT relaxations from its two sides gave the structures before and after it. Those could stop at 0.05 eV/Å, so either may be a shelf and no true minimum.", "top_above_the_reactants_eV": {"rev-vdW-DF2": 1.05, "r²SCAN+rVV10": 1.13, "optB88-vdW": 1.02, "RPBE": 1.15, "range": "0.13 eV, 12% of their mean size (0.11 eV without RPBE)"}, "reaction_energy_eV": {"rev-vdW-DF2": 0.0, "r²SCAN+rVV10": -0.02, "optB88-vdW": -0.03, "RPBE": -0.1, "range": "0.10 eV, of values near zero (0.03 eV without RPBE)", "signs": "too near zero to tell"}, "rates": {"about": "By transition-state theory, at kT/h over the highest in free energy of the top and the two sides, with no tunnelling, diffusion or count of equivalent paths. Where two fragments meet, a constant is per site, and is to be multiplied by both coverages. The adsorbate's atoms vibrate harmonically on a rigid slab, with imaginary modes and those under 50 cm⁻¹ raised to that, which understates the entropy of what is loosely bound.", "°C": [200, 300, 400], "forward": {"rev-vdW-DF2_zero_point_change_to_the_top_eV": -0.19, "rev-vdW-DF2_prefactor_over_the_top_at_300_°C_per_s": "6.2e+12", "log10_rate_constant_per_s": {"rev-vdW-DF2": [3.5, 5.2, 6.4], "r²SCAN+rVV10": [2.7, 4.6, 5.8], "optB88-vdW": [3.8, 5.4, 6.6], "RPBE": [2.5, 4.3, 5.6], "range": [1.3, 1.1, 1.0], "range_without_RPBE": [1.1, 0.8, 0.8]}}, "backward": {"rev-vdW-DF2_zero_point_change_to_the_top_eV": -0.03, "rev-vdW-DF2_prefactor_over_the_top_at_300_°C_per_s": "2.3e+12", "log10_rate_constant_per_s": {"rev-vdW-DF2": [1.4, 3.4, 4.7], "r²SCAN+rVV10": [0.5, 2.6, 4.0], "optB88-vdW": [1.4, 3.3, 4.7], "RPBE": [-0.7, 1.6, 3.2], "range": [2.1, 1.8, 1.5], "range_without_RPBE": [0.9, 0.8, 0.7]}}}, "in_rev-vdW-DF2": {"apart": {"CCNH*": "C to 3 Pt; C to 1 Pt", "CCN*": "C to 3 Pt", "H*": "H to 3 Pt"}, "along_the_path": {"before": {"eV_against_the_top_on_the_structures_mesh": -1.06, "parting_N3–H4_Å": 1.02, "bonded": "C to 3 Pt; C to 1 Pt"}, "top": {"eV_against_the_top_on_the_structures_mesh": 0.0, "parting_N3–H4_Å": 1.29, "bonded": "C to 3 Pt; H to 1 Pt"}, "after": {"eV_against_the_top_on_the_structures_mesh": -1.03, "parting_N3–H4_Å": 3.96, "bonded": "C to 3 Pt; H to 1 Pt"}}, "at_the_top": {"bonds_to_the_slab_Å": {"C1–Pt(s)": [1.98, 2.04, 2.04], "H4–Pt(s)": [1.84]}, "own_bonds_Å": {"C1–C2": 1.4, "C2–N3": 1.2, "N3–H4": 1.29}, "bader_charge_e": -0.14, "bader_charges_e": {"C1": -0.18, "C2": 0.82, "N3": -1.08, "H4": 0.29}, "work_function_eV": {"clean": 5.95, "with_it": 5.97}, "d_band_centre_of_the_bonded_atoms_when_clean_eV": -2.18, "largest_move_of_a_slab_atom_Å": 0.24, "wavenumbers_cm-1": "1003i 107 218 327 369 441 487 511 701 1061 1115 1916", "structure_Å": "C1 0.00 0.00 1.16; C2 -0.80 -0.09 2.30; N3 -1.86 -0.21 2.85; H4 -2.77 -0.31 1.93; Pt(s) 1.73 0.20 0.21; Pt(s) -0.61 -1.58 0.02; Pt(s) -0.96 1.39 0.01; Pt(s) -3.23 -0.37 0.15"}}, "run_times": ["a search for a fragment's poses with the learned potential PET-MAD (80 atoms): 337 s on 16 vCPUs (AMD EPYC).", "a search for a step's saddles with the learned potential PET-MAD (80 atoms): 1,284 s on 16 vCPUs (Intel Xeon).", "rev-vdW-DF2 search for a saddle and its ends in our DFT code, with the learned potential PET-MAD choosing the steps (80 atoms): 1,321 s on 16 vCPUs (AMD EPYC).", "rev-vdW-DF2 relaxation of a slab in our DFT code (76 atoms): 85 s on 16 vCPUs (Intel Xeon).", "rev-vdW-DF2 single point on a slab in our DFT code, with a search for lower electronic states, 3 runs (76 to 80 atoms): 26 to 621 s each on 16 vCPUs (AMD EPYC, Intel Xeon).", "r²SCAN+rVV10 single point on a slab in our DFT code, with a search for lower electronic states, 2 runs (76 to 80 atoms): 201 to 716 s each on 16 vCPUs (AMD EPYC, Intel Xeon).", "optB88-vdW single point on a slab in our DFT code, with a search for lower electronic states, 2 runs (76 to 80 atoms): 76 to 106 s each on 16 vCPUs (AMD EPYC).", "RPBE single point on a slab in our DFT code, with a search for lower electronic states, 2 runs (76 to 80 atoms): 65 to 88 s each on 16 vCPUs (AMD EPYC, Intel Xeon).", "searches for saddles and their ends with a learned potential, and not DFT (80 atoms): 19 s on one shared H100.", "rev-vdW-DF2 force constants of an adsorbate by finite differences in our DFT code (80 atoms): 781 s on 16 vCPUs (AMD EPYC)."]}